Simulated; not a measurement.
{"formula": "Mg2MnSbO6", "space_group": "P2_1/m", "property": "magnetic ordering temperature, exchange couplings and magnons", "method": {"name": "r²SCAN+U (U = 1.7 eV on Mn) fit to collinear orders' energies, with a classical Monte Carlo", "program": "The DFT code and UppASD 6.0.2", "known_error": "On oxides and fluorides with a U it was mostly too low, and came within a quarter of the measured ordering temperature for 7 of 9 in our first test but only 1 of 11 in a second, where it gave 0.1 to 2 times the measured one, and it was far too high for a ferromagnetic iodide."}, "notes": ["The couplings are from the energies of collinear orders, with the relaxed crystal held. 17 runs were made, in cells of up to 40 atoms. The k-meshes have 24 to 48 points.", "The magnons are from linear spin-wave theory without anisotropy.", "The Curie–Weiss temperature is much rougher than an ordering temperature, and can have the wrong sign where couplings compete.", "A coupling's neighbours are the number of such pairs that an atom of its first site has, on average.", "With the same couplings, quantum spins S would have mean-field and Curie–Weiss temperatures (S + 1)/S times as large as these classical ones.", "With a U the couplings and magnons may still be too strong. Classical spins order too low, which can hide that in the temperature.", "The values leave out spin–orbit coupling.", "The remaining notes are on the crystal's structure and ground state.", "Another structure of this formula, one from Alexandria in space group P1, lies 55 meV per atom below the crystal.", "In our tests on oxides, the gap in r²SCAN with a U missed measured ones by 0.5 eV on average, and was about as often too wide as too narrow.", "r²SCAN+U can choose the wrong magnetic order, or give one to a crystal that really has none."], "structure": {"cell": {"a": 5.244, "b": 7.451, "c": 5.344, "beta": 94.72}, "sites": [["Mg", "2e", 0.0261, 0.25, 0.5694], ["Mg", "2e", 0.5331, 0.25, 0.0276], ["Mn", "2a", 0, 0, 0], ["Sb", "2d", 0.5, 0, 0.5], ["O", "2e", 0.6336, 0.25, 0.4202], ["O", "2e", 0.892, 0.25, 0.9273], ["O", "4f", 0.1687, 0.063, 0.3208], ["O", "4f", 0.3438, 0.0705, 0.8015]], "relaxed_in": "r²SCAN+U (U = 1.7 eV on Mn)", "starting_structure": "a calculated one from the Alexandria database"}, "values": {"neel_temperature_K": 22, "mean_field_temperature_K": 41, "curie_weiss_temperature_K": 24, "model_keeps_the_order": true, "magnon_bandwidth_meV": 9.0, "fastest_magnon_speed_km_per_s": 1.4, "slowest_magnon_speed_km_per_s": 0.32, "mean_spins_with_what_they_induce_μB": {"Mn": 4.0}, "chief_couplings": [{"pair": "Mn–Mn", "distance_Å": 3.73, "neighbours": 2, "spins": "parallel", "J_meV": 3.69}, {"pair": "Mn–Mn", "distance_Å": 5.24, "neighbours": 2, "spins": "opposed", "J_meV": -1.09}, {"pair": "Mn–Mn", "distance_Å": 5.34, "neighbours": 2, "spins": "parallel", "J_meV": 0.24}, {"pair": "Mn–Mn", "distance_Å": 6.43, "neighbours": 4, "spins": "opposed", "J_meV": -0.05}, {"pair": "Mn–Mn", "distance_Å": 6.51, "neighbours": 4, "spins": "parallel", "J_meV": -0.01}, {"pair": "Mn–Mn", "distance_Å": 7.17, "neighbours": 2, "spins": "opposed", "J_meV": 0.06}, {"pair": "Mn–Mn", "distance_Å": 7.45, "neighbours": 2, "spins": "parallel", "J_meV": 0.33}]}, "ground_state": {"method": "r²SCAN+U", "program": "dft", "energy_above_hull_meV_per_atom": 84, "magnetic_order": "antiferromagnetic"}, "notes_on_the_results": {"notes": ["They are fitted to E = −Σ J e·e over pairs of unit vectors, so a positive J favours parallel spins. There are 7 couplings, out to 7.5 Å, which take in those of longer bonds. The fit misses the energies by 0.02 meV per spin, where those energies span 10 meV per spin.", "All of one atom's couplings add up to: Mn +10.7 meV. In such a sum each counts as positive where it favours this order. In the model, parallel spins lie 2.2 meV per spin above this order, with the structure held.", "In the model this order is stable against every small turn, so no spiral, canting or other order lies lower."]}, "run_times": {"this_property": ["r²SCAN+U single point, 16 runs (spin-polarised): from 12 s (40 atoms, 30 k-points) to 25 s (40 atoms, 36 k-points) on 16 vCPUs (AMD EPYC), summing to 4.0 min.", "r²SCAN+U single point (20 atoms, 48 k-points, spin-polarised): 19 s on 4 vCPUs (AMD EPYC).", "UppASD, classical Heisenberg Monte Carlo temperature scan with the model's ground state and spin waves (4 spins and 36 couplings per cell, supercells of some thousands of spins): 18 s on 16 vCPUs (Intel Xeon).", "Together these used 70 vCPU-minutes."]}}